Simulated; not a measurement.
{"layers_of": "OH", "formula": "HO", "series": "Only the coverage changes.", "face": "Al₃Sc(111)", "about": "Part of a network of reactions for the thermal atomic layer deposition of Al3Sc on itself. The slab was cut from the crystal at rev-vdW-DF2's lattice (a = 4.094 Å), and is 7.3 Å thick, with its lowest 50% of atoms held and Al and Sc outermost. In rev-vdW-DF2 it had the lowest surface energy of 9 endings of 5 low-index faces that aren't polar, each in its smallest cell, at chemical potentials midway between those of the film's equilibria with its two neighbouring solids. In rev-vdW-DF2's tests of this slab with Cl, CO and an adatom, a finer k-mesh than the energies' moved an energy of adsorption by up to 0.03 eV (2.3%), a wider cell (where the site was the same) by 0.04 eV (2.8%), and more held layers by 0.11 eV (7.6%), where the percentages are of those energies' mean size.", "method": "Plane-wave PAW DFT in our DFT code. rev-vdW-DF2 made the structures and vibrations, from starts that learned potentials proposed, and r²SCAN+rVV10, optB88-vdW and RPBE are single points on those structures. optB88-vdW is close kin to rev-vdW-DF2, so their agreement shows little. RPBE has no dispersion, so it binds large fragments too weakly, to the slab and to each other. A star marks what is adsorbed. Energies are electronic, with no zero-point energy unless they say so. PET-MAD ran with D3 dispersion. The slab is Al48Sc16, with its lowest 32 atoms held, in a cell of 1.16 nm² by 25 Å, with a dipole correction. Its k-mesh is 2×2 shifted for structures and 3×3 shifted for energies, which are extrapolated from a Gaussian smearing of 0.2 eV. Each energy had a search for lower electronic states. rev-vdW-DF2's also tested for a magnet, and the other methods have spin only where it found one. Each layer is the lowest that was found with every copy whole and touching the slab, and with no atom of the slab over about 1.8 Å from its site. It has to repeat with the cell, so an order that doesn't fit is missed. Copies may not come within bonding distance, of about 1.25 single bonds, except by metal, Si or B atoms, or as bare P. Nothing here tests a layer against breaking up, or against a compound of the film.", "known_errors": ["Against 9 binding energies of H, O and small molecules on Ru, Rh and Ir, derived from measurements, the mean absolute error was 0.33 eV (29% of the mean size) in rev-vdW-DF2, 0.49 (43%) in r²SCAN+rVV10, 0.33 (29%) in optB88-vdW and 0.29 (25%) in RPBE. In rev-vdW-DF2, all of them were too strong. RPBE's error is mostly that of NH₃ and two alkanes, which it binds too weakly or not at all. In rev-vdW-DF2, 7 differences between them of over 0.2 eV (0.61 on average) were 25% off, and 100% had the right sign. So rev-vdW-DF2 missed our pass mark (0.2 eV and 25%, with differences under 50% off and 85% right in sign). Trends between faces are barely tested. No measured case had a halogen, a precursor or a large ligand, or was on Mo or a compound.", "Against the 7 densest layers seen in vacuum on Ru and Rh, the mean absolute error was 0.10 of a layer (17% of the mean size) in rev-vdW-DF2, 0.14 (23%) in r²SCAN+rVV10, 0.10 (17%) in optB88-vdW and 0.08 (14%) in RPBE. Ours end where one more molecule binds by under 30 kT, partly at assumed temperatures, and Cl's and Br's were 56% and 31% too dense in rev-vdW-DF2, though slow sticking may limit the measured ones. Against 2 measured falls of binding with coverage on Ru, the mean absolute error was 0.18 eV (41% of the mean size) in rev-vdW-DF2, 0.15 (34%) in r²SCAN+rVV10, 0.18 (40%) in optB88-vdW and 0.07 (16%) in RPBE. So rev-vdW-DF2 met our pass mark (20% in the layers, and 0.2 eV and 50% in the falls). No measured case was of a large ligand, or on Mo or a compound.", "For 42 random fragments and faces, a search twice as long from another seed differed by 0.010 eV a copy on average over 216 counts (4% of their mean change with coverage), and 0.24 at worst, where no atom of the slab had moved by over 0.8 Å. Where one had, it was 0.037 eV a copy on average over 69 counts (11% of their mean change with coverage), and 0.23 at worst.", "In 54 random cases with no spin in the narrower cells, VASP's r²SCAN+rVV10 gave the changes in a copy's mean energy with coverage within 0.011 eV of this program's on average (2.4% of their mean size), and 0.05 eV at worst."], "search": "At each count the learned potential PET-MAD began 80 to 112 relaxations, of ordered and random arrangements and of changes to the lowest. Another learned potential also ranked the lowest, with short anneals. DFT relaxed up to 4 of each count, and a lower one may exist.", "reaction": "H2O(g) → OH* + 0.5 H2(g)", "how_to_read": "A further copy's energy is the mean for those added since the row before. Structures have z from the clean slab's highest atom. Distances between copies leave out H. Only the last listed copy vibrates, with everything else still, and it needn't be a typical one.", "clean_face_in_rev-vdW-DF2": {"sides_Å": [[11.58, 0.0], [-5.79, 10.03]], "repeats_of_its_smallest_cell": 4, "work_function_eV": 4.43, "highest_atoms_Å": "Sc 0.00 0.00 -0.20; Sc -2.90 5.02 -0.20; Sc 5.79 0.00 -0.20; Sc 2.89 5.02 -0.20; Al -2.90 10.00 -0.02; Al -0.01 4.99 -0.02; Al 2.89 10.00 -0.02; Al 5.78 4.99 -0.02; Al 1.43 2.52 0.00; Al -1.46 7.53 0.00; Al 7.22 2.52 0.00; Al 4.33 7.53 0.00; Al -1.43 2.53 -0.02; Al -4.32 7.54 -0.02; Al 4.36 2.53 -0.02; Al 1.47 7.54 -0.02"}, "layers": [{"copies": 1, "per_nm²": 0.9, "each_further_copy_eV": {"rev-vdW-DF2": -1.51, "r²SCAN+rVV10": -1.62, "optB88-vdW": -1.59, "RPBE": -1.02, "range": "0.60 eV, 42% of their mean size (0.11 eV without RPBE)", "signs": "agree"}, "in_rev-vdW-DF2": {"copies_by_their_bonds": {"O to 2 Al and 1 Sc": 1}, "bonds_to_the_slab_Å": {"O–Al": "2.03", "O–Sc": "2.20"}, "mean_bader_charge_e": -0.94, "work_function_eV": 4.04, "largest_move_of_a_slab_atom_Å": 0.1, "the_last_copy's_wavenumbers_cm-1": "203 263 356 515 670 3601", "structure_Å": "O -1.32 5.93 1.06; H -1.26 5.96 2.03"}}, {"copies": 4, "per_nm²": 3.4, "each_further_copy_eV": {"rev-vdW-DF2": -1.44, "r²SCAN+rVV10": -1.56, "optB88-vdW": -1.53, "RPBE": -0.95, "range": "0.61 eV, 45% of their mean size (0.12 eV without RPBE)", "signs": "agree"}, "mean_of_all_copies_eV": {"rev-vdW-DF2": -1.46, "r²SCAN+rVV10": -1.57, "optB88-vdW": -1.54, "RPBE": -0.97}, "in_rev-vdW-DF2": {"copies_by_their_bonds": {"O to 2 Al and 1 Sc": 3, "O to 1 Al and 1 Sc": 1}, "bonds_to_the_slab_Å": {"O–Al": "1.88 to 2.14", "O–Sc": "2.19 to 2.25"}, "to_the_nearest_other_copy_Å": "2.66 to 5.13", "mean_bader_charge_e": -0.93, "work_function_eV": 3.28, "largest_move_of_a_slab_atom_Å": 0.3, "the_last_copy_is_bonded": "O to 2 Al and 1 Sc", "the_last_copy's_wavenumbers_cm-1": "253 319 356 533 716 3544", "structure_Å": "O 1.72 0.16 1.37; H 1.88 0.96 1.91; O 7.37 0.92 1.05; H 7.41 0.92 2.02; O 4.47 5.78 1.09; H 4.47 5.69 2.07; O 5.86 8.13 1.01; H 6.01 8.27 1.97"}}, {"copies": 8, "per_nm²": 6.9, "each_further_copy_eV": {"rev-vdW-DF2": -1.41, "r²SCAN+rVV10": -1.51, "optB88-vdW": -1.51, "RPBE": -0.95, "range": "0.56 eV, 42% of their mean size (0.10 eV without RPBE)", "signs": "agree"}, "mean_of_all_copies_eV": {"rev-vdW-DF2": -1.43, "r²SCAN+rVV10": -1.54, "optB88-vdW": -1.53, "RPBE": -0.96}, "in_rev-vdW-DF2": {"copies_by_their_bonds": {"O to 1 Al and 1 Sc": 5, "O to 2 Al and 1 Sc": 3}, "bonds_to_the_slab_Å": {"O–Al": "1.88 to 2.02", "O–Sc": "2.18 to 2.27"}, "to_the_nearest_other_copy_Å": "2.73 to 3.13", "mean_bader_charge_e": -0.9, "work_function_eV": 2.87, "largest_move_of_a_slab_atom_Å": 0.33, "the_last_copy_is_bonded": "O to 1 Al and 1 Sc", "the_last_copy's_wavenumbers_cm-1": "170 321 390 605 732 3586", "structure_Å": "O -2.15 3.39 1.31; H -1.48 3.82 1.88; O 0.77 8.50 1.38; H 0.15 7.94 1.89; O 2.82 3.11 0.98; H 2.74 2.91 1.93; O 1.77 0.23 1.36; H 1.86 -0.42 2.09; O 7.38 1.06 0.99; H 7.30 0.99 1.96; O 5.72 8.08 0.94; H 5.57 8.03 1.90; O 4.63 5.25 1.32; H 4.73 4.62 2.06; O 9.98 0.26 1.43; H 9.88 1.08 1.95"}}, {"copies": 12, "per_nm²": 10.3, "each_further_copy_eV": {"rev-vdW-DF2": -1.32, "r²SCAN+rVV10": -1.44, "optB88-vdW": -1.42, "RPBE": -0.83, "range": "0.61 eV, 49% of their mean size (0.12 eV without RPBE)", "signs": "agree"}, "mean_of_all_copies_eV": {"rev-vdW-DF2": -1.4, "r²SCAN+rVV10": -1.51, "optB88-vdW": -1.49, "RPBE": -0.91}, "in_rev-vdW-DF2": {"copies_by_their_bonds": {"O to 1 Al and 1 Sc": 8, "O to 2 Al and 1 Sc": 4}, "bonds_to_the_slab_Å": {"O–Al": "1.90 to 1.98", "O–Sc": "2.23 to 2.29"}, "to_the_nearest_other_copy_Å": "2.66 to 2.93", "mean_bader_charge_e": -0.89, "work_function_eV": 2.62, "largest_move_of_a_slab_atom_Å": 0.31, "the_last_copy_is_bonded": "O to 1 Al and 1 Sc", "the_last_copy's_wavenumbers_cm-1": "181 227 396 590 680 3560", "structure_Å": "O 9.99 1.09 0.95; H 10.15 1.23 1.91; O 5.03 8.34 1.34; H 4.39 8.67 2.00; O 1.04 5.21 1.34; H 1.01 4.49 2.01; O 7.10 6.11 0.95; H 7.25 6.24 1.91; O 7.43 0.25 1.41; H 7.55 1.09 1.88; O -1.87 6.33 1.40; H -1.07 6.01 1.88; O 4.53 5.26 1.41; H 4.65 6.11 1.88; O 0.14 8.12 0.95; H 0.34 8.20 1.90; O 7.92 3.32 1.34; H 7.29 3.66 2.00; O 1.03 1.31 1.40; H 1.82 1.00 1.88; O 3.04 3.11 0.95; H 3.24 3.18 1.90; O 3.93 0.20 1.34; H 3.91 -0.52 2.00"}}, {"copies": 16, "per_nm²": 13.8, "each_further_copy_eV": {"rev-vdW-DF2": -1.19, "r²SCAN+rVV10": -1.32, "optB88-vdW": -1.3, "RPBE": -0.54, "range": "0.78 eV, 72% of their mean size (0.13 eV without RPBE)", "signs": "agree"}, "mean_of_all_copies_eV": {"rev-vdW-DF2": -1.34, "r²SCAN+rVV10": -1.46, "optB88-vdW": -1.44, "RPBE": -0.82}, "in_rev-vdW-DF2": {"copies_by_their_bonds": {"O to 1 Al and 1 Sc": 8, "O to 2 Al and 1 Sc": 4, "O to 3 Al": 2, "O to 1 Al": 2}, "bonds_to_the_slab_Å": {"O–Al": "1.83 to 1.99", "O–Sc": "2.19 to 2.39"}, "to_the_nearest_other_copy_Å": "2.50 to 2.58", "mean_bader_charge_e": -0.87, "work_function_eV": 2.89, "largest_move_of_a_slab_atom_Å": 0.46, "the_last_copy_is_bonded": "O to 2 Al and 1 Sc", "the_last_copy's_wavenumbers_cm-1": "222 316 398 594 844 3319", "structure_Å": "O 5.65 3.28 0.71; H 5.69 3.20 1.69; O 9.79 0.79 0.93; H 10.13 0.20 1.65; O 8.62 3.18 0.89; H 8.60 3.49 1.82; O 1.50 7.78 1.83; H 2.27 8.19 2.24; O -0.96 8.46 1.39; H -0.10 8.19 1.83; O 4.84 8.47 1.39; H 5.69 8.20 1.83; O 7.16 5.24 1.42; H 7.25 6.13 1.87; O 2.83 3.18 0.89; H 2.81 3.49 1.82; O -0.14 3.28 0.71; H -0.10 3.20 1.69; O 1.37 5.24 1.42; H 1.46 6.13 1.87; O 4.34 5.38 1.46; H 4.32 6.20 1.99; O 1.00 1.14 1.31; H 1.76 0.76 1.78; O -1.45 5.38 1.46; H -1.47 6.20 1.99; O -4.29 7.77 1.83; H -3.52 8.19 2.24; O 6.79 1.14 1.32; H 7.55 0.76 1.78; O 4.00 0.80 0.93; H 4.34 0.21 1.66"}}, {"copies": 17, "per_nm²": 14.6, "mean_of_all_copies_eV": {"rev-vdW-DF2": -1.33, "r²SCAN+rVV10": -1.45, "optB88-vdW": -1.44, "RPBE": -0.8}, "in_rev-vdW-DF2": {"copies_by_their_bonds": {"O to 1 Al and 1 Sc": 7, "O to 2 Al and 1 Sc": 5, "O to 1 Al": 3, "O to 3 Al": 2}, "bonds_to_the_slab_Å": {"O–Al": "1.77 to 2.09", "O–Sc": "2.16 to 2.33"}, "to_the_nearest_other_copy_Å": "2.42 to 2.80", "work_function_eV": 2.74, "largest_move_of_a_slab_atom_Å": 1.43, "the_last_copy_is_bonded": "O to 2 Al and 1 Sc", "the_last_copy's_wavenumbers_cm-1": "320 346 400 574 894 3290", "structure_Å": "O 4.19 0.87 0.91; H 4.32 0.81 1.88; O 1.47 5.25 1.63; H 1.61 6.02 2.21; O 1.50 0.86 0.85; H 1.31 0.86 1.81; O 4.44 5.89 1.30; H 4.43 5.53 2.22; O 5.58 3.40 0.69; H 5.72 3.25 1.65; O 6.76 1.32 1.39; H 7.50 0.83 1.79; O 10.61 1.31 1.51; H 10.06 0.65 1.95; O -1.41 5.28 1.43; H -1.54 6.20 1.81; O 2.74 7.58 2.81; H 3.17 7.91 3.62; O 7.16 5.22 1.37; H 7.27 6.14 1.77; O 0.76 8.53 1.34; H 1.41 8.48 2.08; O 8.68 3.14 0.93; H 8.68 3.42 1.87; O -4.23 7.76 1.69; H -3.30 7.95 2.00; O 5.09 8.69 1.71; H 6.00 8.29 1.97; O -1.66 7.85 1.68; H -0.76 8.14 1.95; O 0.06 3.32 0.63; H 0.01 3.14 1.60; O 2.82 3.28 0.84; H 2.52 3.71 1.69"}}, {"copies": 18, "per_nm²": 15.5, "mean_of_all_copies_eV": {"rev-vdW-DF2": -1.26, "r²SCAN+rVV10": -1.38, "optB88-vdW": -1.37, "RPBE": -0.73}, "in_rev-vdW-DF2": {"copies_by_their_bonds": {"O to 1 Al and 1 Sc": 7, "O to 2 Al and 1 Sc": 6, "O to 1 Al": 3, "O to 3 Al": 1, "O to 2 Al": 1}, "bonds_to_the_slab_Å": {"O–Al": "1.79 to 2.00", "O–Sc": "2.14 to 2.35"}, "to_the_nearest_other_copy_Å": "2.41 to 2.68", "work_function_eV": 3.0, "largest_move_of_a_slab_atom_Å": 1.46, "the_last_copy_is_bonded": "O to 2 Al and 1 Sc", "the_last_copy's_wavenumbers_cm-1": "378 410 504 686 884 3513", "structure_Å": "O -1.41 9.25 1.18; H -1.04 9.13 2.08; O 7.09 5.30 1.42; H 7.02 6.12 1.94; O 10.74 1.48 1.28; H 9.97 0.99 1.73; O 3.75 0.79 2.94; H 3.33 1.40 3.56; O 4.56 6.00 0.88; H 4.50 5.89 1.85; O 8.81 -0.06 1.73; H 7.94 0.24 2.07; O 3.61 3.63 1.43; H 2.91 3.15 1.90; O -0.55 7.11 2.18; H 0.41 6.93 2.27; O -1.31 4.82 1.38; H -1.08 5.62 1.95; O 1.11 4.15 0.86; H 0.89 4.11 1.81; O 5.83 3.44 0.50; H 5.75 3.53 1.48; O 8.56 3.04 0.89; H 8.71 3.29 1.82; O 6.46 1.12 1.35; H 5.74 1.31 1.99; O 2.02 6.68 1.40; H 2.59 7.25 1.95; O 1.62 1.74 1.51; H 0.68 1.58 1.82; O 5.13 8.54 1.39; H 4.39 8.98 1.88; O -4.09 9.20 1.00; H -4.87 8.94 1.59; O -2.74 7.08 0.71; H -2.90 7.20 1.67"}}], "denser_layers": "With 19 copies DFT's relaxations left no such layer: one of the slab's atoms left its site (2 starts); two copies came within bonding distance (1 start). So the last row is where the search ended, and a real layer may saturate before or after it.", "lower_structures": ["In rev-vdW-DF2, with 18 in the cell, a start in which two copies came within bonding distance ended 0.63 eV a cell lower, so that layer is at best metastable."], "whether_the_methods_agree_on_further_copies": {"margin_eV": 0.05, "on_each_member's_sign": {"agree": 5, "disagree": 0}, "on_each_pair's_order": {"agree": 9, "disagree": 0, "too_close_to_tell": 1}}, "doubts": ["Some of these results are doubtful; see the notes after them."], "notes_on_the_results": {"doubts": ["With 17, 18 in the cell, atoms of the slab move by up to 1.5 Å, which the listed structures don't show. So those energies include a lifting of atoms or a rebuilding of the face, which wasn't searched for itself. They can lie several eV a cell above the lowest, so no further copy's energy is listed between such a row and the next."]}, "run_times": ["a search for a fragment's layers with the learned potential PET-MAD (104 atoms): 3,551 s on 16 vCPUs (AMD EPYC).", "anneals by molecular dynamics, and relaxations with a learned potential, and not DFT, 8 runs (66 to 102 atoms): 25 to 85 s each on one shared H100.", "relaxations with a learned potential, and not DFT, 8 runs (66 to 102 atoms): 1 to 2 s each on one shared H100.", "rev-vdW-DF2 relaxation of a slab in our DFT code, 33 runs (64 to 102 atoms): 17 to 312 s each on 16 vCPUs (AMD EPYC, Intel Xeon).", "rev-vdW-DF2 single point on a slab in our DFT code, with a search for lower electronic states, 9 runs (64 to 100 atoms): 14 to 319 s each on 16 vCPUs (AMD EPYC).", "r²SCAN+rVV10 single point on a slab in our DFT code, with a search for lower electronic states, 8 runs (64 to 100 atoms): 59 to 133 s each on 16 vCPUs (AMD EPYC).", "optB88-vdW single point on a slab in our DFT code, with a search for lower electronic states, 8 runs (64 to 100 atoms): 23 to 48 s each on 16 vCPUs (AMD EPYC).", "RPBE single point on a slab in our DFT code, with a search for lower electronic states, 8 runs (64 to 100 atoms): 12 to 51 s each on 16 vCPUs (AMD EPYC).", "rev-vdW-DF2 force constants of an adsorbate by finite differences in our DFT code, 7 runs (66 to 100 atoms): 133 to 211 s each on 16 vCPUs (AMD EPYC)."]}